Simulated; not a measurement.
{"formula": "Rb2Mg(H2P2O7)2·2H2O", "space_group": "P-1", "property": "Seebeck coefficient against doping and temperature", "of": {"carriers": "holes"}, "method": {"name": "Boltzmann equation at a constant relaxation time, on HSE06's bands with spin–orbit coupling, as our own script fitted them to its levels and r²SCAN's", "program": "The DFT code and BoltzTraP2 26.3.1", "known_error": "In our only tests with gaps over 1 eV in r²SCAN, on three oxides and TiCoSb, whose gaps reach 2.2 eV, it fell short of all 14 measured coefficients, typically by a third."}, "notes": ["BoltzTraP2 interpolated the bands from 185 k-points that symmetry leaves distinct, and misses further points near the edges by about 1 meV.", "Each mass is that of one parabolic band with as many holes and the same conductivity or Seebeck coefficient.", "The values without an axis are for grains of all orientations side by side. In so low a symmetry the axes are the conductivity's principal ones, which are found anew at each doping and temperature.", "While one sign of carrier conducts, the coefficient depends on how the relaxation time changes with energy, and not on its length. The second set of values has scattering in proportion to the density of states, which in doped crystals missed measurements by more, nearly always falling short, and sometimes had the wrong sign.", "Doping only moves the Fermi level in the static crystal's bands, which is crude at 10²¹ per cm³. Phonon drag and polarons are left out, and whether the crystal can be so doped or so heated isn't calculated.", "The remaining notes are on the crystal's structure and ground state.", "The gap in r²SCAN is typically 20 to 30% too narrow, by our tests."], "caution": "Some of these results are doubtful; see the notes after them.", "structure": {"cell": {"a": 6.925, "b": 7.403, "c": 7.76, "alpha": 81.58, "beta": 70.35, "gamma": 85.1}, "sites": [["Rb", "2i", 0.3979, 0.7763, 0.2114], ["Mg", "1a", 0, 0, 0], ["H", "2i", 0.1233, 0.1852, 0.6459], ["H", "2i", 0.121, 0.3185, 0.7877], ["H", "2i", 0.2411, 0.4611, 0.0389], ["H", "2i", 0.4231, 0.2338, 0.4165], ["P", "2i", 0.1548, 0.2328, 0.2563], ["P", "2i", 0.2618, 0.6919, 0.7456], ["O", "2i", 0.0626, 0.2073, 0.7749], ["O", "2i", 0.087, 0.7273, 0.6473], ["O", "2i", 0.1857, 0.1136, 0.1078], ["O", "2i", 0.2339, 0.1564, 0.411], ["O", "2i", 0.2418, 0.4983, 0.842], ["O", "2i", 0.2504, 0.4231, 0.1686], ["O", "2i", 0.2469, 0.8373, 0.8654], ["O", "2i", 0.4551, 0.7088, 0.5689]], "relaxed_in": "r²SCAN", "starting_structure": "a calculated one from the Materials Project"}, "values": {"net_doping_per_cm3": [1e+18, 1e+19, 1e+20, 1e+21], "seebeck_coefficient_microvolt_per_K": {"300 K": [784, 585, 387, 186], "600 K": [817, 618, 420, 218], "900 K": [839, 640, 442, 242]}, "seebeck_coefficient_with_scattering_by_density_of_states_microvolt_per_K": {"300 K": [800, 602, 404, 209], "600 K": [839, 641, 442, 242], "900 K": [864, 666, 467, 268]}, "seebeck_coefficient_by_axis_microvolt_per_K": {"best conducting": {"300 K": [772, 574, 375, 176], "600 K": [816, 618, 419, 218], "900 K": [828, 630, 431, 234]}, "second": {"300 K": [796, 598, 399, 198], "600 K": [818, 620, 421, 220], "900 K": [848, 649, 450, 246]}, "third": {"300 K": [786, 588, 389, 188], "600 K": [815, 617, 418, 216], "900 K": [847, 648, 450, 251]}}, "conductivity_over_relaxation_time_1e18_per_ohm_m_s": {"300 K": [0.00068, 0.0068, 0.067, 0.6], "600 K": [0.00043, 0.0043, 0.043, 0.4], "900 K": [0.00034, 0.0034, 0.034, 0.32]}, "conductivity_over_relaxation_time_by_axis_1e18_per_ohm_m_s": {"best conducting": {"300 K": [0.00096, 0.0095, 0.094, 0.83], "600 K": [0.00058, 0.0058, 0.058, 0.55], "900 K": [0.00044, 0.0044, 0.044, 0.42]}, "second": {"300 K": [0.0008, 0.008, 0.079, 0.72], "600 K": [0.00054, 0.0054, 0.053, 0.5], "900 K": [0.00043, 0.0043, 0.043, 0.41]}, "third": {"300 K": [0.00029, 0.0029, 0.028, 0.25], "600 K": [0.00018, 0.0018, 0.018, 0.17], "900 K": [0.00014, 0.0014, 0.014, 0.14]}}, "fermi_level_below_the_valence_band_top_eV": {"300 K": [-0.2, -0.14, -0.08, -0.02], "600 K": [-0.43, -0.31, -0.2, -0.07], "900 K": [-0.67, -0.49, -0.31, -0.13]}, "conductivity_mass_in_electron_masses": {"300 K": [41, 41, 42, 47], "600 K": [65, 65, 65, 70], "900 K": [83, 83, 84, 88]}, "seebeck_mass_in_electron_masses": {"300 K": [9.5, 9.5, 9.4, 8.5], "600 K": [6.1, 6.1, 6.1, 5.6], "900 K": [4.8, 4.8, 4.8, 4.6]}, "highest_power_factor_over_relaxation_time_1e10_W_per_m_K2_s": {"300 K": 2.1, "600 K": 1.9, "900 K": 1.9}, "doping_at_that_power_factor_per_cm3": {"300 K": 9e+20, "600 K": 1e+21, "900 K": 1e+21}, "seebeck_coefficient_at_that_power_factor_microvolt_per_K": {"300 K": 193, "600 K": 218, "900 K": 242}, "gap_of_these_bands_eV": 7.29}, "ground_state": {"method": "r²SCAN", "program": "dft", "energy_above_hull_meV_per_atom": 0, "magnetic_order": "none"}, "notes_on_the_results": {"notes": ["The holes are so heavy that they may hop rather than move in bands, which the calculation assumes.", "The bands are r²SCAN's, corrected by a fit to HSE06's own levels at 37 k-points. Near the edges the fit misses a point that is left out of it by about 2 meV, on average.", "The bands have a gap of 7.29 eV, against a gap of 6.14 eV in r²SCAN with spin–orbit coupling.", "Within 0.3 eV of their top, the valence bands have maxima at the zone-boundary point k = (0, 0.5, 0.5) (one valley), at the zone-boundary point k = (0.5, 0, 0) (one valley, 0.04 eV lower) and at the zone-boundary point k = (0.5, 0, 0) (one valley, 0.22 eV lower). Here k is in the reciprocal axes of the conventional cell. Valleys with a barrier of under 15 meV between them count as one.", "The highest power factor is sought among the dopings of 10¹⁷ to 10²¹ per cm³ that give the coefficient the carriers' own sign, and leave the Fermi level within 0.5 eV of the gap. At 600 and 900 K it is still rising at one of those limits."]}, "run_times": {"this_property": ["r²SCAN+SOC single point with band energies, 6 runs (31 atoms, 36 k-points): from 22 s (bands at 7 k-points) to 50 s (bands at 55 k-points) on 16 vCPUs, summing to 3.9 min.", "Gaussian-process model of a hybrid's correction to the bands, 3 runs: 2 s each on 4 vCPUs (AMD EPYC), summing to 6 s.", "HSE06+SOC single point with band energies, 3 runs (31 atoms, 12 k-points, light settings): from 52 s (bands at 9 k-points) to 80 s (bands at 12 k-points) on 32 vCPUs (AMD EPYC), summing to 3.2 min.", "BoltzTraP2, band interpolation and Boltzmann transport (31 atoms, 14 bands, 185 irreducible k-points): 5 s on 4 vCPUs (AMD EPYC).", "BoltzTraP2, band interpolation and search for valleys (31 atoms, 14 bands, 185 irreducible k-points): 3 s on 4 vCPUs (AMD EPYC).", "Together these used 2.8 vCPU-hours."]}}